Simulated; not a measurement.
{"formula": "Ge3Te2Se", "space_group": "C2/m", "property": "spin–orbit splittings at the band edges", "method": {"name": "r²SCAN with spin–orbit coupling", "program": "dft", "known_error": "In our tests on 11 semiconductors with no atom heavier than tellurium, r²SCAN's split-off energies were typically 5% under the measured ones (in Carrier and Wei, arXiv:cond-mat/0403409), while its gaps are usually too narrow, and its spin splittings have had only one test against measurement (Sakano et al., arXiv:1205.3005)."}, "notes": ["The bands, and so the gap, were made self-consistent with spin–orbit coupling, with no atom moved.", "The crystal has an inversion, which with time reversal keeps every level twofold, so no band's spins are split.", "Coordinates of k are in the reciprocal axes of the conventional cell.", "The remaining notes are on the crystal's structure and ground state.", "The ground state's two gaps alone don't show whether spin–orbit coupling has inverted the bands.", "With spin–orbit coupling a gap in r²SCAN+rVV10 is usually too narrow, unless the bands are inverted, so it needn't be nearer the real one than the gap without."], "caution": "Some of these results are doubtful; see the notes after them.", "structure": {"cell": {"a": 7.139, "b": 12.375, "c": 7.133, "beta": 109.54}, "sites": [["Ge", "4i", 0.2383, 0, 0.7408], ["Ge", "8j", 0.2489, 0.1714, 0.2613], ["Te", "2a", 0, 0, 0], ["Te", "2d", 0, 0.5, 0.5], ["Te", "4g", 0, 0.3373, 0], ["Se", "4h", 0, 0.1682, 0.5]], "relaxed_in": "r²SCAN+rVV10", "starting_structure": "a calculated one from the Alexandria database"}, "values": {"r²SCAN_gap_without_the_coupling_eV": 0.18, "r²SCAN_gap_with_the_coupling_eV": 0.06, "valence_top_at": "zone-boundary point k = (0, 1, 0)", "conduction_bottom_at": "Γ", "valence_spin_splitting_meV": 0, "valence_spin_splitting_coefficient_α_eV_Å": 0, "conduction_spin_splitting_meV": 0, "conduction_spin_splitting_coefficient_α_eV_Å": 0}, "ground_state": {"method": "r²SCAN+rVV10", "program": "dft", "energy_above_hull_meV_per_atom": 73, "magnetic_order": "none"}, "notes_on_the_results": {"notes": ["In so narrow a gap the coupling may have inverted the bands, which this calculation doesn't check.", "Without the coupling, the conduction edge at Γ has three levels within 241 meV. With it, the second pair of levels there lies 155 meV higher than the first, and the third 345 meV higher. The closest fit to one threefold level has a split-off energy of 190 meV. That doesn't count as a value, since without the coupling another level lies only 229 meV beyond them, and may be among those pairs.", "Without the coupling, the valence edge isn't a threefold level that lies clear of the other bands, so it gets no split-off energy.", "The remaining notes are on the crystal's structure and ground state.", "Another structure of this formula, one from OQMD in space group P3m1, lies 28 meV per atom below the crystal.", "In r²SCAN+rVV10, a gap as narrow as this crystal's is often half the real one, or less."]}, "run_times": {"this_property": ["r²SCAN single point, 2 runs (12 atoms): 10 s (36 k-points) and 20 s (135 k-points) on 4 vCPUs (AMD EPYC).", "r²SCAN single point with band energies, 4 runs (12 atoms, 100 k-points): from 9 s (bands at 32 k-points) to 20 s (bands at 150 k-points) on 16 vCPUs (AMD EPYC), summing to 48 s.", "r²SCAN single point with band energies (12 atoms, 100 k-points, bands at 8 k-points): 16 s on 4 vCPUs (AMD EPYC).", "r²SCAN+SOC single point with band energies (12 atoms, 60 k-points, with a search for the band edges over many further k-points): 33 s on 16 vCPUs (AMD EPYC).", "Together these used 25 vCPU-minutes."]}}